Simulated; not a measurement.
{"formula": "YVF5", "space_group": "C2/c", "property": "lattice thermal conductivity", "of": {"temperature_K": 600}, "method": {"name": "the phonons' Boltzmann equation with three-phonon, four-phonon and isotope scattering but none by spins, and wave-like tunnelling between branches, on forces from r²SCAN+U", "program": "The DFT code, phono3py 4.13 and FourPhonon 1.3, with our own scripts for the force constants", "known_error": "In our tests near 300 K, some in PBEsol, crystals that were too anharmonic for this method or had imaginary modes came out at 0.3 to 4 times the measured value."}, "notes": ["The crystal is taken as perfectly ordered, and any mixing of its elements on one kind of site, as in a solid solution, would usually lower the conductivity, and greatly if their masses differ widely.", "The forces are those of the antiferromagnetic state that was calculated, at 0 K. Heat that the spins carry is left out, and so is their scattering of phonons. That scattering would lower the lattice's part, above all where the spins are disordered. In our test at 300 K, MnF₂, MnO and MnTe, and NiO and Fe₂O₃ with a U, came out at 0.7 to 1.4 times their measured conductivities, but Cr₂O₃ at 3.4 times.", "An element's sites are numbered in the order in which the structure lists them.", "Wavevectors q are in the reciprocal axes of the conventional cell.", "The remaining notes are on the crystal's structure and ground state.", "In our tests on five chlorides and bromides, the gap in r²SCAN with a U was up to 1.5 eV too narrow. We have tested no fluoride, whose gap may be several eV too narrow.", "r²SCAN+U can choose the wrong magnetic order, or give one to a crystal that really has none."], "caution": "Some of these results are doubtful; see the notes after them.", "structure": {"cell": {"a": 9.117, "b": 6.698, "c": 7.598, "beta": 114.3}, "sites": [["Y", "4e", 0, 0.45, 0.25], ["V", "4a", 0, 0, 0], ["F", "4e", 0, 0.1168, 0.25], ["F", "8f", 0.0082, 0.314, 0.9648], ["F", "8f", 0.245, 0.0271, 0.627]], "relaxed_in": "r²SCAN+U (U = 1 eV on V)", "starting_structure": "a calculated one from the Alexandria database"}, "values": {"conductivity_W_per_m_K": null}, "ground_state": {"method": "r²SCAN+U", "program": "dft", "energy_above_hull_meV_per_atom": 69, "magnetic_order": "antiferromagnetic", "kind_of_order_is_decided_in_this_method": false}, "notes_on_the_results": {"notes": ["The conductivity isn't settled, since at 600 K the calculated widths of its phonons are on average 10.2% of their frequencies, and we trust this perturbation theory only up to 8%. Without four-phonon scattering, whose calculated rates are unsure once they are so high, the mean width would be 6.1%. The fitted force constants give no imaginary phonon.", "The solution itself came to 1.99 W/(m K), as a mean over directions. That and the figures below may be far off, and count as no values. In our tests, crystals that were too anharmonic mostly came out at 0.4 to 0.9 times their measured conductivities, but CuI at 4 times. The force constants were fitted to the forces in 100 randomly displaced supercells, with Born charges found by perturbation theory with PBEsol+U, on the crystal as relaxed in that, with a U of 2.4 eV on V.", "By direction, the solution came to 2.67 W/(m K) along a, 1.40 along b and 1.70 along c, and its principal values are 1.40, 1.70 and 2.86. The lowest lies along b.", "The heat capacity is 2.63 MJ/(m³ K). In displacements as large as classical thermal motion's, the cubic forces are 28% of the harmonic ones. The strongest bonds set that figure, which says little of a loosely held atom. Over all the modes, most of which carry little heat, the phonons' widths are on average 10.2% of their frequencies, and would be 6.1% without four-phonon scattering. Four-phonon collisions make 33% of the scattering of those that carry the heat.", "Half of the heat is carried by phonons below 62 cm⁻¹, and nine tenths below 239, in a spectrum that reaches 624. Half is carried by free paths of over 5.1 nm, in modes that hold 1.0% of the heat capacity. Half is carried by phonons that are faster than 3.3 km/s, and half by those that live longer than 1.1 ps. These medians follow whichever modes still carry the heat, so more scattering can raise them. Those figures are of the mean over directions. In the worst one, half of the heat is carried by modes that hold 0.39% of the heat capacity, and the carriers' velocities have a median component that way of 2.0 km/s, and their lifetimes a median of 1.4 ps. In the best, those are 0.50%, 4.5 km/s and 0.94 ps.", "By frequency, in steps of 50 cm⁻¹ from zero, the shares of the heat are 39, 33, 10, 4, 4, 3 and 2%, with 4% above 350. By branch, counted from the lowest at each wavevector, the first 6 carry 26, 25, 10, 5, 6 and 2%, and the other 36 together 26%.", "These are the 8 modes with the largest shares of the heat on this mesh of 630 wavevectors, each with its number of equivalent wavevectors, its frequency, speed and lifetime, and their joint share: branch 2 at q = (0, 1/9, 1/7), ×4, 29 cm⁻¹, 7.5 km/s, 4.4 ps, 3.6%; branch 2 at q = (0, 0, 1/7), ×2, 27 cm⁻¹, 7.9 km/s, 5.8 ps, 3.2%; branch 1 at q = (0, 2/9, 1/7), ×4, 34 cm⁻¹, 6.4 km/s, 3.9 ps, 1.9%; branch 2 at q = (1/5, 1/9, −1/7), ×4, 47 cm⁻¹, 7.4 km/s, 2.2 ps, 1.9%; branch 2 at q = (1/5, 0, −1/7), ×2, 42 cm⁻¹, 5.8 km/s, 5.5 ps, 1.8%; branch 1 at q = (1/5, 1/9, −2/7), ×4, 31 cm⁻¹, 5.8 km/s, 3.9 ps, 1.6%; branch 1 at q = (0, 1/9, 1/7), ×4, 28 cm⁻¹, 3.2 km/s, 11 ps, 1.6%; branch 2 at q = (0, 1/9, 0), ×2, 18 cm⁻¹, 3.3 km/s, 20 ps, 1.5%. The modes nearest Γ also stand for the longer waves that the mesh misses, so their shares, and those of the lowest frequencies, depend on the mesh. The four-phonon rates are sampled at random, so the lifetime and share of a mode that is scattered mostly that way can be far off.", "It would be 48% higher without four-phonon scattering, the same with one isotope of each element, and 1% lower by relaxation times, which treat every collision as resisting the flow. Tunnelling between modes gives 35% of it, or 0.69 W/(m K), which is left out of the shares of the heat above. Our own correction for the longest sound waves, which phono3py's mesh samples poorly, gives 7% of the conductivity. In grains of 100 nm, whose walls scatter every phonon, it is 1.84 W/(m K), or 92% as much. That includes 0.69 W/(m K) of tunnelling, which was calculated again with the walls' scattering added to the modes' widths. Of the heat in those grains, tunnelling aside, half is carried below 69 cm⁻¹ and nine tenths below 261, and the lowest three branches carry 56%. With tunnelling, the conductivity within such a grain is 2.48 W/(m K) along a, 1.28 along b and 1.58 along c. Tunnelling isn't calculated again for the mean values without four-phonon scattering and with one isotope of each element, but is held at 0.69 W/(m K).", "By the fitted force constants, the lowest optical mode at Γ is 48 cm⁻¹, with 99% of its kinetic energy on F (54% on F3 and 26% on F1); and the lowest mode of the waves that double the cell, at q = (1/2, 1/2, 0), is 37 cm⁻¹, with 100% of its kinetic energy on F (51% on F3 and 33% on F1). Under 40 cm⁻¹ the fit can be off by tens of cm⁻¹, and can hide a weak instability. A mode can be low because its atoms are heavy, so these shares needn't show which atom is held most loosely.", "At 600 K its phonons are strongly damped. Heat then also shifts their frequencies, which is left out, and can change the value by a third or more.", "A separate calculation of its harmonic spectrum, by frozen waves, found no imaginary mode at its own wavevectors.", "The remaining notes are on the crystal's structure and ground state.", "The magnetic order is undecided, since the lowest states are too close to rank with confidence.", "The gap depends on the order: in r²SCAN+U and on the same k-points, another state, with a net moment of 3.0 μB per formula unit, has a gap that is 0.31 eV narrower."]}, "run_times": {"this_property": ["Drawing of randomly displaced supercells: 2 s on 4 vCPUs (AMD EPYC).", "r²SCAN+U single point, 102 runs (spin-polarised): from 11 s (56 atoms, 4 k-points) to 39 s (70 atoms, 2×2×2 k-mesh) on 16 vCPUs (AMD EPYC), summing to 35 min.", "r²SCAN+U single point, 2 runs (42 atoms, 4 k-points, spin-polarised): 21 to 23 s each on 4 vCPUs (AMD EPYC).", "PBEsol+U single point (14 atoms, 48 k-points, spin-polarised): 11 s on 4 vCPUs (AMD EPYC).", "PBEsol+U single point (14 atoms, 192 k-points, spin-polarised): 15 s on 16 vCPUs (AMD EPYC).", "PBEsol+U relaxation (14 atoms, 48 k-points, spin-polarised, 5 steps): 13 s on 16 vCPUs (AMD EPYC).", "PBEsol+U single point with band energies, 2 runs (14 atoms, 192 k-points, spin-polarised): 14 s (bands at 37 k-points) and 24 s (bands at 169 k-points) on 16 vCPUs (AMD EPYC).", "PBEsol+U DFPT permittivity and Born charges with their ground state (14 atoms, 75 k-points, further k-points of its own for the field's response, spin-polarised): 37 s on 16 vCPUs (AMD EPYC).", "phono3py and FourPhonon, phonon Boltzmann transport with three-phonon scattering and randomly sampled four-phonon processes, after a fit of force constants to given forces (14 atoms, 630 three-phonon q-points): 7.2 min on 16 vCPUs (AMD EPYC).", "Together these used 12 vCPU-hours."]}}